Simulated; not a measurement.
{"formula": "NaLi2Rh3O6", "space_group": "C2/m", "property": "electric field gradients and quadrupole couplings", "method": {"name": "r²SCAN", "program": "dft", "known_error": "In our tests on 74 crystals, 83 quadrupole couplings of various elements lay typically 10% from the measured ones, and within 25% four times in five, though small ones can be far off."}, "notes": ["The gradients are for atoms at rest. Vzz is the tensor's principal value of largest size. A coupling is the size of eQVzz/h, for the isotope's tabulated quadrupole moment Q (Stone, IAEA, INDC(NDS)-0833, 2021). A site's number counts its element's sites in the structure's order.", "The remaining notes are on the crystal's structure and ground state.", "In our tests on compounds of Rh, Ir, Pd, Pt or Au with oxygen or a halogen, the gap in r²SCAN was typically 30 to 50% narrower than HSE06's, which may itself be too wide."], "structure": {"cell": {"a": 13.129, "b": 3.072, "c": 6.018, "beta": 101.44}, "sites": [["Na", "2a", 0, 0, 0], ["Li", "4i", 0.3308, 0, 0.6588], ["Rh", "2c", 0, 0, 0.5], ["Rh", "4i", 0.3333, 0, 0.1675], ["O", "4i", 0.1612, 0, 0.5976], ["O", "4i", 0.1758, 0, 0.0682], ["O", "4i", 0.4941, 0, 0.2744]], "relaxed_in": "r²SCAN", "starting_structure": "a calculated one from the Alexandria database"}, "values": {"sites": {"Na": {"Vzz_1e21_V_per_m2": -0.191, "asymmetry": 0.49, "Vzz_axis": "at 49° to its shortest bond (to O)", "isotope": "23Na", "quadrupole_coupling_size_MHz": 0.481, "highest_NQR_line_MHz": 0.25}, "Li": {"Vzz_1e21_V_per_m2": 0.042, "asymmetry": 0.05, "isotope": "7Li", "quadrupole_coupling_size_MHz": 0.041, "highest_NQR_line_MHz": 0.021}, "Rh1": {"Vzz_1e21_V_per_m2": 3.38, "asymmetry": 0.1}, "Rh2": {"Vzz_1e21_V_per_m2": -1.73, "asymmetry": 0.12}, "O1": {"Vzz_1e21_V_per_m2": -3.16, "asymmetry": 0.11, "isotope": "17O", "quadrupole_coupling_size_MHz": 1.96, "highest_NQR_line_MHz": 0.585}, "O2": {"Vzz_1e21_V_per_m2": -4.08, "asymmetry": 0.03, "isotope": "17O", "quadrupole_coupling_size_MHz": 2.52, "highest_NQR_line_MHz": 0.757}, "O3": {"Vzz_1e21_V_per_m2": -4.16, "asymmetry": 0.04, "isotope": "17O", "quadrupole_coupling_size_MHz": 2.57, "highest_NQR_line_MHz": 0.772}}}, "ground_state": {"method": "r²SCAN", "program": "dft", "energy_above_hull_meV_per_atom": 15, "magnetic_order": "none"}, "run_times": {"this_property": ["r²SCAN single point with electric field gradients (12 atoms, 288 k-points): 24 s on 4 vCPUs (Intel Xeon)."]}}